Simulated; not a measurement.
{"formula": "Y2Cu2O2TeSe", "space_group": "P4mm", "property": "second-order optical susceptibility", "method": {"name": "r²SCAN perturbation theory to third order, for the electrons at low frequency with the ions held", "program": "The DFT code, with our own scripts for the figures over directions", "known_error": "In our tests on 17 crystals with gaps over 1.5 eV in r²SCAN, a main entry was typically 15% from the one measured with infrared light and at worst 3 times it, in NaNO₂, and small entries were far rougher."}, "notes": ["The response has local fields but no excitons, and keeps r²SCAN's own gap, which is about 1.6 eV on its k-mesh, though a mesh can miss the band edges.", "d is half of χ⁽²⁾, in Voigt's notation with x, y and z along a, b and c. Symmetry, and Kleinman's at low frequency, gives the entries that aren't listed, and all change sign in the inverted crystal.", "A powder's d is Kurtz and Perry's root mean square over orientations, which ignores phase matching. The largest d is a size, without its sign.", "Copper's filled 3d levels lie too high in r²SCAN, which often makes the gap far too narrow, so the electrons' response may be several times too large.", "The values leave out spin–orbit coupling.", "The remaining notes are on the crystal's structure and ground state.", "r²SCAN puts Cu's and Ag's filled d levels too high, so such a compound's gap is typically 0.6 to 1.1 eV too narrow, and can close.", "With spin–orbit coupling a gap in r²SCAN is usually too narrow, so it needn't be nearer the real one than the gap without."], "structure": {"cell": {"a": 3.929, "c": 9.057}, "sites": [["Y", "1a", 0, 0, 0], ["Y", "1b", 0.5, 0.5, 0.241], ["Cu", "2c", 0.5, 0, 0.6492], ["O", "2c", 0.5, 0, 0.1207], ["Te", "1a", 0, 0, 0.4505], ["Se", "1b", 0.5, 0.5, 0.8176]], "relaxed_in": "r²SCAN", "starting_structure": "a calculated one from the Open Quantum Materials Database"}, "values": {"powder_d_pm_per_V": 1.67, "largest_d_with_pump_and_harmonic_polarised_alike_pm_per_V": 3.78, "light_polarised_for_that_d": "along c", "d_pm_per_V": {"d33": -3.78, "d31": 1.15}, "refractive_indices_for_light_polarised": {"across c": 2.809, "along c": 2.596}, "miller_ratio_pm_per_V": 0.006}, "ground_state": {"method": "r²SCAN", "program": "dft", "energy_above_hull_meV_per_atom": 67, "magnetic_order": "none"}, "notes_on_the_results": {"notes": ["Miller's ratio is the powder's d over the cube of the mean linear susceptibility. The run bounds its own numerical error at 0.02 pm/V in an entry of d."]}, "run_times": {"this_property": ["r²SCAN DFPT Raman tensors and χ⁽²⁾ with their ground state (8 atoms, 108 k-points, 605-point k-mesh for the density and further k-points of its own for the field's response): 1.9 min on 16 vCPUs (AMD EPYC)."]}}